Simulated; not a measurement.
{"formula": "V5SiC2", "space_group": "I4/mcm", "property": "surface energy and work function", "of": {"face": "(0 0 1)", "termination": "half a plane of Si, with 2 V at 1.22 Å beneath it as cut"}, "method": {"name": "r²SCAN on a slab", "program": "dft", "known_error": "In our r²SCAN tests, work functions were 0.2 eV too low on average and up to 0.7 (37 faces of 16 crystals), and five elements' mean surface energies within 21% of measurement; compounds' are untested."}, "notes": ["The surface stress is rough: in our test on one face of a metal, it went from 0.8 to 1.9 N/m with the mesh and the thickness.", "The cut leaves half of one plane on each side, and a face that ends in a whole plane can have very different values.", "The cut breaks 36.9 V–V (2.87 to 3.02 Å) and 30.8 V–Si (2.47 to 2.61 Å) bonds per nm², for the two new faces together.", "The slab is bare and stoichiometric. A learned potential (PET-OMat) chose its cut and starting positions, from which r²SCAN relaxed it. A reconstruction may have been missed, and no other thickness was tried."], "structure": {"cell": {"a": 5.7, "c": 10.436}, "sites": [["V", "4c", 0, 0, 0], ["V", "16l", 0.1565, 0.6565, 0.1333], ["Si", "4a", 0, 0, 0.25], ["C", "8h", 0.3537, 0.8537, 0]], "relaxed_in": "r²SCAN", "starting_structure": "a calculated one from the Open Quantum Materials Database", "slab": {"atoms": 32, "thickness_A": 10.4, "surface_cell": {"a": 5.7, "b": 5.7, "gamma": 90.0}}}, "values": {"surface_energy_J_per_m2": 3.03, "work_function_eV": 4.76, "tensile_surface_stress_averaged_over_directions_N_per_m": 1.3, "outer_atoms_move_out_from_slab_middle_A": {"Si": 0.0}}, "ground_state": {"method": "r²SCAN", "program": "dft", "energy_above_hull_meV_per_atom": 16, "magnetic_order": "none"}, "notes_on_the_results": {"notes": ["Another cut of this face gives 3.28 J/m², as the mean of its two sides."]}, "run_times": {"this_property": ["The learned potential PET-OMat, first guess at the structure, which DFT may not use (16 atoms): 6 s on 4 vCPUs (Intel Xeon).", "The learned potential PET-OMat, screening and relaxations of candidate slabs, 3 runs (at most 112 atoms): from 49 s (1 face) to 4.0 min (13 faces) on 16 vCPUs (AMD EPYC), summing to 6.3 min.", "r²SCAN relaxation in a fixed cell, 5 runs (cell with vacuum): from 19 s (32 atoms, 49 k-points, 5 steps) to 3.9 min (96 atoms, 28 k-points, 7 steps) on 16 vCPUs (AMD EPYC), summing to 8.5 min.", "r²SCAN single point, 9 runs: from 20 s (32 atoms, 100 k-points, cell with vacuum) to 3.0 min (96 atoms, 50 k-points, cell with vacuum) on 16 vCPUs (AMD EPYC), summing to 11 min.", "Together these used 6.8 vCPU-hours.", "These runs were for 5 cuts of its faces together."]}}